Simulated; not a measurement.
{"formula": "Y4Ru2Cu", "space_group": "R-3m", "property": "electric field gradients and quadrupole couplings", "method": {"name": "r²SCAN", "program": "dft", "known_error": "In our tests on 74 crystals, 83 quadrupole couplings of various elements lay typically 10% from the measured ones, and within 25% four times in five, though small ones can be far off."}, "notes": ["The gradients are for atoms at rest. Vzz is the tensor's principal value of largest size. A coupling is the size of eQVzz/h, for the isotope's tabulated quadrupole moment Q (Stone, IAEA, INDC(NDS)-0833, 2021). A site's number counts its element's sites in the structure's order."], "caution": "Some of these results are doubtful; see the notes after them.", "values": {"sites": {"Y1": {"Vzz_1e21_V_per_m2": -3.24, "asymmetry": 0.0}, "Y2": {"Vzz_1e21_V_per_m2": 2.94, "asymmetry": 0.0}, "Ru": {"Vzz_1e21_V_per_m2": -0.07, "asymmetry": 0.0, "isotope": "101Ru", "quadrupole_coupling_size_MHz": 0.785, "highest_NQR_line_MHz": 0.235}, "Cu": {"Vzz_1e21_V_per_m2": 0.26, "asymmetry": 0.0, "Vzz_axis": "along c (towards a neighbouring Y)", "isotope": "63Cu", "quadrupole_coupling_size_MHz": 1.39, "highest_NQR_line_MHz": 0.694}}}, "structure": {"cell": {"a": 4.814, "c": 23.409}, "sites": [["Y", "6c", 0, 0, 0.127], ["Y", "6c", 0, 0, 0.3775], ["Ru", "6c", 0, 0, 0.2527], ["Cu", "3a", 0, 0, 0]], "relaxed_in": "r²SCAN", "starting_structure": "a calculated one from the Alexandria database"}, "ground_state": {"method": "r²SCAN", "program": "dft", "energy_above_hull_meV_per_atom": 38, "magnetic_order": "none"}, "notes_on_the_results": {"notes": ["By Löwdin's projections, Cu's d orbitals hold 9.71 electrons, and dxy + dx²−y² − (dxz + dyz)/2 − dz² is 0.00, with z along the axis of Vzz. These counts move charge from anions to cations, so they compare only between sites with like neighbours, and to about 0.03 electron. A positive imbalance makes Vzz more positive, but uneven p orbitals, which aren't counted, often outweigh it.", "At Y1, Y2 and Ru, a coarser mesh of k-points may change the gradient by up to a quarter, or by 0.04 × 10²¹ V/m² where it is small."]}, "run_times": {"this_property": ["r²SCAN single point with electric field gradients (7 atoms, 2,916 k-points): 17 s on 16 vCPUs (AMD EPYC).", "r²SCAN single point with electric field gradients (7 atoms, 1,323 k-points): 22 s on 4 vCPUs (AMD EPYC).", "r²SCAN single point (7 atoms, 700 k-points): 17 s on 4 vCPUs (AMD EPYC).", "Together these used 7.1 vCPU-minutes."]}}